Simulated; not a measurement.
{"formula": "CaAuGa6", "space_group": "P4/mmm", "property": "surface energy and work function", "of": {"face": "(1 0 1)", "termination": "half a plane of Ca, with Ga at 0.69 Å beneath it as cut"}, "method": {"name": "r²SCAN on a slab", "program": "dft", "known_error": "In our r²SCAN tests, work functions were 0.2 eV too low on average and up to 0.7 (37 faces of 16 crystals), and five elements' mean surface energies within 21% of measurement; compounds' are untested."}, "notes": ["The surface stress is rough: in our test on one face of a metal, it went from 0.8 to 1.9 N/m with the mesh and the thickness.", "The cut leaves half of one plane on each side, and a face that ends in a whole plane can have very different values.", "The cut breaks 19.8 Ca–Ga (3.34 to 3.39 Å), 17.3 Ga–Ga (2.59 to 3.11 Å) and 5.0 Au–Ga (2.63 Å) bonds per nm², for the two new faces together.", "The slab is bare and stoichiometric. A learned potential (PET-OMat) chose its cut and starting positions, from which r²SCAN relaxed it. A reconstruction may have been missed, and no other thickness was tried.", "The values leave out spin–orbit coupling."], "values": {"surface_energy_J_per_m2": 0.77, "work_function_eV": 3.73, "tensile_surface_stress_averaged_over_directions_N_per_m": 1.3, "outer_atoms_move_out_from_slab_middle_A": {"Ca": -0.46}}, "structure": {"cell": {"a": 4.401, "c": 8.055}, "sites": [["Ca", "1a", 0, 0, 0], ["Au", "1b", 0, 0, 0.5], ["Ga", "2h", 0.5, 0.5, 0.151], ["Ga", "4i", 0, 0.5, 0.3209]], "relaxed_in": "r²SCAN", "starting_structure": "a calculated one from the Open Quantum Materials Database", "slab": {"atoms": 48, "thickness_A": 11.6, "surface_cell": {"a": 4.4, "b": 18.36, "gamma": 90.0}}}, "ground_state": {"method": "r²SCAN", "program": "dft", "energy_above_hull_meV_per_atom": 8, "magnetic_order": "none"}, "notes_on_the_results": {"notes": ["Another cut of this face gives 0.79 J/m², as the mean of its two sides."]}, "run_times": {"this_property": ["The learned potential PET-OMat, first guess at the structure, which DFT may not use (8 atoms): 7 s on 4 vCPUs (AMD EPYC).", "The learned potential PET-OMat, screening and relaxations of candidate slabs, 3 runs (at most 112 atoms): from 60 s (1 face) to 5.1 min (12 faces) on 16 vCPUs (Intel Xeon), summing to 7.4 min.", "r²SCAN relaxation in a fixed cell, 5 runs (cell with vacuum): from 12 s (16 atoms, 81 k-points, 4 steps) to 90 s (48 atoms, 18 k-points, 7 steps) on 16 vCPUs, summing to 4.1 min.", "r²SCAN single point, 7 runs: from 15 s (16 atoms, 169 k-points, cell with vacuum) to 57 s (16 atoms, 663 k-points) on 16 vCPUs, summing to 4.4 min.", "r²SCAN single point, 3 runs (8 atoms): from 34 s (1,521 k-points) to 80 s (1,326 k-points) on 4 vCPUs (Intel Xeon), summing to 2.8 min.", "Together these used 4.4 vCPU-hours.", "These runs were for 5 cuts of its faces together."]}}